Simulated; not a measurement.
{"formula": "Sc3AgGa12", "space_group": "P4/mmm", "property": "optical response and colour of a metal", "method": {"name": "r²SCAN", "program": "dft", "known_error": "In our tests on 21 metals, its reflectance near 633 nm missed the measured one by 4 percentage points in the median, but by 19 to 28 in copper, TiN and AuAl₂, and in an earlier test by 38 in VN."}, "notes": ["The spectrum is that of independent particles, without local fields or spin–orbit coupling. The free electrons' damping isn't calculated, but taken as 0.1 eV. The transitions between bands are smeared by 0.1 eV, and their lifetimes, which would smooth peaks and dips, are left out.", "A reflectance is a flat surface's at normal incidence, and the colour is that of its mirror reflection in daylight. They and ε are means over polarisations. The film is free-standing and has that mean ε, and the sunlight is AM1.5G. The sphere is far smaller than the wavelength, and a value for a range is a mean over photon energy.", "The lowest plasmon is taken as the first energy at which ε₁ rises through zero with an ε₂ under 2, or under 5 if that zero is sharp. The strongest peak of energy loss can lie far higher. Over 8 eV ε₁ often grazes zero, so the plasmon can be many eV wide, and another zero could have counted. Its energy hasn't been tested against measurement."], "values": {"unscreened_plasma_energy_of_free_electrons_eV": 5.4, "least_unscreened_plasma_energy_over_polarisations_eV": 4.32, "polarisation_of_plasmon_and_onset": "across c", "lowest_plasmon_eV": 14.35, "interband_onset_eV": null, "reflectance_percent": {"450 nm": 73, "550 nm": 74, "633 nm": 73, "650 nm": 73}, "permittivity_at_633_nm": {"ε1": -20, "ε2": 36}, "interband_ε2": {"0.5 eV": 98, "0.75 eV": 73, "1 eV": 75, "1.25 eV": 64, "1.5 eV": 51, "2 eV": 35, "3 eV": 13, "5 eV": 7.2}, "plasmonic_quality_−ε1/ε2_at_633_nm": 0.56, "colour_CIELAB": {"L*": 89, "a*": -1, "b*": 1, "C*": 1}, "sunlight_absorbed_by_an_opaque_piece_percent": 26, "daylight_through_a_10_nm_film_percent": 11, "width_of_hyperbolic_range_eV": 0.0, "absorption_of_a_small_sphere_in_water_um2_per_um3": {"400 to 700 nm": 8.9, "700 to 1350 nm": 2.4}, "mean_interband_ε2_from_800_to_2500_nm": 70}, "structure": {"cell": {"a": 4.074, "c": 16.473}, "sites": [["Sc", "1a", 0, 0, 0], ["Sc", "2g", 0, 0, 0.2499], ["Ag", "1b", 0, 0, 0.5], ["Ga", "1c", 0.5, 0.5, 0], ["Ga", "1d", 0.5, 0.5, 0.5], ["Ga", "2h", 0.5, 0.5, 0.2432], ["Ga", "4i", 0, 0.5, 0.1248], ["Ga", "4i", 0, 0.5, 0.3775]], "relaxed_in": "r²SCAN", "starting_structure": "a calculated one from the Alexandria database"}, "ground_state": {"method": "r²SCAN", "program": "dft", "energy_above_hull_meV_per_atom": 57, "magnetic_order": "none"}, "notes_on_the_results": {"notes": ["The free electrons' plasma energy is 5.40 eV (5.9 across c and 4.3 along c). The plasmon is given for light polarised across c, where the crystal conducts best. With the transitions between bands, the lowest plasmon lies at 14.35 eV, where that polarisation's ε₁ rises through zero and ε₂, with the free electrons' part, is 0.17.", "For light polarised across c, the ε₂ of the transitions between bands is already over 1 at 0.3 eV, the lowest energy that is looked at, so no onset is given. A clear window, in which it stays under 1 just above the plasmon, is looked for only where the plasmon lies under 5 eV.", "At 633 nm, depending on the polarisation, it reflects 70% across c and 79% along c, a contrast of 9 points.", "The absorption of a small sphere of it in water has no strong, clear peak between 0.5 and 5 eV, but rises to 57 μm² per μm³ by 5 eV. The sphere's plasmon needs ε₁ near −3.5 and a small ε₂.", "From 0.63 eV to 1.03 eV, ε₁ is negative for one polarisation and positive for another. But to count as hyperbolic it has to be larger in size than ε₂ in both, and no such range is 0.05 eV wide. Within that stretch it comes nearest at 0.82 eV, where ε is −30 + 64i across c and 11 + 106i along c."]}, "run_times": {"this_property": ["r²SCAN single point with independent-particle optics (16 atoms, 256 k-points, 128-point k-mesh for the optics, 202 bands, k·p interpolation between the k-points): 5.3 min on 4 vCPUs (Intel Xeon)."]}}